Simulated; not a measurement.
{"formula": "PdCuGa6", "space_group": "C2/m", "property": "Bader charges", "method": {"name": "r²SCAN, with Bader's analysis of the density", "program": "our DFT code", "known_error": "In our tests on over 100 crystals, our DFT code's and VASP's mean charges of an element differed by 0.01 e in the median, and by about 0.3 e at most, in perchlorates, where our DFT code's match a calculation with all the electrons."}, "notes": ["Sites are numbered by element in the order of the structure's list, and are given only where an element's atoms differ by 0.05 e or more.", "A Bader charge is not an oxidation state: in a salt it's usually smaller, and in an alloy it also counts how the atoms share the space.", "Our own script averages the atoms' charges, and gives any maximum of the density on a bond between two like atoms of a non-metal or metalloid to those atoms.", "Electrons between the atoms, as in an electride, count as an atom's unless the density has a maximum there."], "structure": {"cell": {"a": 4.333, "b": 11.616, "c": 5.353, "beta": 89.69}, "sites": [["Pd", "2a", 0, 0, 0], ["Cu", "2c", 0, 0, 0.5], ["Ga", "4i", 0.4971, 0, 0.7452], ["Ga", "8j", 0.095, 0.1934, 0.252]], "relaxed_in": "r²SCAN", "starting_structure": "a calculated one from the Alexandria database"}, "values": {"mean_charges_e": {"Pd": -0.76, "Cu": -0.16, "Ga": 0.15}, "charges_of_unlike_sites_e": {"Ga1": 0.32, "Ga2": 0.07}, "mean_basin_volumes_Å3": {"Pd": 18.2, "Cu": 13.2, "Ga": 17.2}}, "ground_state": {"method": "r²SCAN", "program": "our DFT code", "energy_above_hull_meV_per_atom": 57, "magnetic_order": "none"}, "run_times": {"this_property": ["Our DFT code, r²SCAN single point with Bader charges (8 atoms, 756 k-points): 17 s on 16 vCPUs (AMD EPYC)."]}}